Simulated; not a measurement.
{"formula": "Rb6CeCl8", "space_group": "Fm-3m", "property": "band gap", "method": {"name": "HSE06, without phonons or spin–orbit coupling", "program": "dft", "known_error": "We have no test on such magnets, and in our tests on 44 magnetic insulators of 3d metals HSE06 missed the measured gap by 0.7 eV on average."}, "notes": ["The least direct gap is taken within one spin.", "The remaining notes are on the crystal's structure and ground state.", "r²SCAN+U can choose the wrong magnetic order, or give one to a crystal that really has none."], "caution": "Some of these results are doubtful; see the notes after them.", "values": {"band_gap_eV": 0.17, "gap_type": "indirect", "valence_top_at": "X", "conduction_bottom_at": "Γ", "least_direct_gap_eV": 0.3, "least_direct_gap_at": "Γ", "sizes_of_the_largest_moments_within_atomic_spheres_μB": {"Ce": 1.35}}, "structure": {"cell": {"a": 13.31}, "sites": [["Rb", "24d", 0, 0.25, 0.25], ["Ce", "4a", 0, 0, 0], ["Cl", "8c", 0.25, 0.25, 0.25], ["Cl", "24e", 0.2175, 0, 0]], "relaxed_in": "r²SCAN+U (U = 1 eV on Ce)", "starting_structure": "a calculated one from the Alexandria database"}, "ground_state": {"method": "r²SCAN+U", "program": "dft", "energy_above_hull_meV_per_atom": 48, "band_gap_eV": 0.0, "magnetic_order": "ferromagnetic", "kind_of_order_is_decided_in_this_method": false}, "notes_on_the_results": {"notes": ["Both edges belong to the majority spin.", "HSE06's state is the lower of two that were found with the d or f orbitals filled differently, by 9 meV per atom.", "HSE06's run for the gap ends with other moments than the ground state's: the net moment per formula unit goes from 1.69 to 2.00 μB.", "The remaining notes are on the crystal's structure and ground state.", "The lowest calculated mixture of competing phases rests on the fitted energy of Ce, with which that metal's compounds are usually off by 0.1 eV for each of its atoms, and seldom by over 0.3. Alloys and other metal-rich compounds of Ce are left out in r²SCAN+U, and one of them might lower the mixture.", "The magnetic order is undecided, since the lowest states are too close to rank with confidence. The spins lie 9.4 Å or more apart and hardly couple, so they would be paramagnetic at all but the lowest temperatures.", "The ground state's Fermi level lies about 0.8 eV above a gap of about 5.2 eV, with 2 electrons between them for every 15 atoms.", "The crystal comes out as a metal with its U, which suits insulators: a U favours moments, and an order of charges or orbitals that would open a gap can be missed."]}, "run_times": {"this_property": ["HSE06 single point with band energies (15 atoms, 3×3×3 k-mesh, bands at 7 k-points, spin-polarised): 14 min on 16 vCPUs (Intel Xeon).", "HSE06 single point with band energies, 2 runs (15 atoms, 3×3×3 k-mesh, bands at 7 k-points, spin-polarised): 4.8 to 5.2 min each on 32 vCPUs (Intel Xeon).", "PBEsol+U single point, 2 runs (15 atoms, 9 k-points, spin-polarised): 7 s each on 4 vCPUs (AMD EPYC).", "PBEsol+U search for the lowest filling of the orbitals (15 atoms, 9 k-points, spin-polarised, light settings): 8 s on 4 vCPUs (AMD EPYC).", "Together these used 8.9 vCPU-hours."]}}